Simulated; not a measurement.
{"formula": "Sr4Ir0.5Rh0.5O6", "space_group": "R-3c", "property": "random alloy", "of": {"alloy": "Sr4Ir1-xRhxO6", "x": 0.5}, "method": {"name": "r²SCAN on a special quasirandom cell of 88 atoms, at 0 K and without the entropy of mixing", "program": "The DFT code, and icet 4.0 for the arrangement", "known_error": "We have no test on such alloys, and in our tests on eight alloys of two metals, the mixing energy missed the measured or fitted one by 17 meV per atom on average, and by 48 in Cu–Au."}, "notes": ["In our tests two codes' mixing energies differed by up to 1.3 meV per atom, which here would be 0.06 eV in the interaction parameter.", "In our tests on metals, r²SCAN made strong magnets' moments 14% too large on average, and gave moments to many that have no magnetic order, which can also shift a mixing energy.", "Without a U, r²SCAN's gap in a compound with moments on an open d shell can be several times too narrow, or missing.", "The cell holds only 4 Ir atoms, so it is a rough stand-in for a random alloy.", "The distances are means over each shared site's 6 nearest atoms.", "The formation energy is relative to fcc Sr (ferromagnetic in r²SCAN, unlike the real metal; the moments lower that metal by about 8 meV per Sr atom), fcc Ir, fcc Rh and O₂ molecules."], "values": {"mixing_energy_meV_per_atom": -6.4, "interaction_parameter_eV_per_shared_site": -0.282, "formation_energy_eV_per_atom": -2.513, "net_spin_moment_μB_per_atom": 0.09, "mean_sizes_of_spin_moments_in_atomic_spheres_μB": {"Ir": 0.7, "Rh": 0.19, "O": 0.06}, "density_g_per_cm3": 6.07, "volume_Å3_per_atom": 14.77, "volume_above_vegards_law_percent": 0.1, "mean_nearest_neighbour_distances_Å": {"Ir–O": 2.02, "Rh–O": 2.09}}, "structure": {"cell": {"a": 9.747, "c": 11.851}, "sites": [["Sr", "6a", 0, 0, 0.25], ["Sr", "18e", 0.367, 0, 0.25], [{"Ir": 0.5, "Rh": 0.5}, "6b", 0, 0, 0], ["O", "36f", 0.0269, 0.1845, 0.4009]], "relaxed_in": "r²SCAN", "starting_structure": "one between the relaxed Sr4IrO6 and Sr4RhO6, both begun in the structure of Sr4IrO6, which is a measured one from the Crystallography Open Database"}, "ground_state": {"method": "r²SCAN", "program": "dft", "energy_above_hull_meV_per_atom": 0}, "notes_on_the_results": {"notes": ["The cell has no gap in r²SCAN, so HSE06 wasn't run.", "The mixing energy takes the end members on the cell's own k-points, and would be −6.4 meV per atom with them on their usual meshes. In our tests on small cells of metals, the k-points left errors of up to 4 meV per atom in the mixing energy.", "The cell's spins were started in the ferromagnetic order that was found for Sr4RhO6, but any on Ir as they lie in Sr4IrO6. No other start was tried, so a lower state may exist, and a real alloy's spins may be disordered. The mixing energy is taken from each end member's own lowest state, which for Sr4IrO6 is ferromagnetic.", "Spin–orbit coupling is left out, though it is strong on Ir and Rh, and can change or remove the moments, and with them the order and any gap.", "The structure is the supercell's average, in Sr4IrO6's symmetry, and the atoms lie up to 0.08 Å from its sites. A learned potential took the relaxation's first steps, and DFT finished it."]}, "run_times": {"this_property": ["The learned potential PET-MAD, first guess at the structure, which DFT may not use, 2 runs (22 atoms): 10 s each on 4 vCPUs.", "r²SCAN single point, 3 runs (22 atoms): from 12 s (108 k-points, light settings) to 17 s (32 k-points, spin-polarised) on 4 vCPUs (AMD EPYC), summing to 41 s.", "r²SCAN single point, 25 runs (spin-polarised): from 5 s (22 atoms, 100 k-points, light settings) to 91 s (88 atoms, 32 k-points, light settings) on 16 vCPUs, summing to 12 min.", "r²SCAN relaxation, 7 runs (spin-polarised): from 15 s (22 atoms, 128 k-points, 5 steps) to 2.8 min (88 atoms, 24 k-points, 6 steps) on 16 vCPUs (AMD EPYC), summing to 7.5 min.", "r²SCAN single point with band energies, 3 runs (22 atoms, 128 k-points, spin-polarised): from 22 s (bands at 22 k-points) to 40 s (bands at 131 k-points) on 16 vCPUs (AMD EPYC), summing to 87 s.", "r²SCAN single point with band energies (22 atoms, 36 k-points, bands at 18 k-points, spin-polarised): 35 s on 4 vCPUs (Intel Xeon 6975P-C).", "r²SCAN+SOC single point with band energies, 2 runs (22 atoms, 36 k-points): 2.0 min (bands at 18 k-points) and 8.5 min (with a search for the band edges over many further k-points) on 16 vCPUs (AMD EPYC).", "r²SCAN single point, 3 runs (22 atoms): from 13 s (108 k-points, light settings) to 19 s (54 k-points, spin-polarised, light settings) on 4 vCPUs (AMD EPYC), summing to 47 s.", "r²SCAN single point, 24 runs (spin-polarised): from 9 s (22 atoms, 108 k-points, light settings) to 7.5 min (88 atoms, 48 k-points) on 16 vCPUs, summing to 18 min.", "r²SCAN single point (88 atoms, 96 k-points, spin-polarised): 6.8 min on 32 vCPUs (AMD EPYC).", "r²SCAN relaxation, 5 runs (spin-polarised): from 19 s (22 atoms, 128 k-points, 5 steps) to 6.0 min (88 atoms, 3×3×3 k-mesh, 5 steps) on 16 vCPUs (AMD EPYC), summing to 8.3 min.", "r²SCAN single point with band energies, 3 runs (22 atoms, 128 k-points, spin-polarised): from 25 s (bands at 11 k-points) to 49 s (bands at 130 k-points) on 16 vCPUs (AMD EPYC), summing to 1.7 min.", "The learned potential PET-OMat, relaxations of the shaken end members, with the choice of their supercell (88 atoms): 40 s on 4 vCPUs (AMD EPYC).", "icet and the learned potential PET-OMat, search for a special quasirandom structure, and its relaxation to start DFT from (88 atoms): 39 s on 4 vCPUs (AMD EPYC).", "Together these used 20 vCPU-hours.", "Of these, the runs added for a random alloy's supercell (methods run: a learned potential, r²SCAN) used 17 vCPU-hours.", "A calculation may also rest on runs that weren't added for it.", "Its runs, timed or not, include those on its pure end members."]}}